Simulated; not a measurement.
{"formula": "Sm3NS3", "space_group": "Pnma", "property": "orbital make-up of the electronic states", "method": {"name": "r²SCAN, with Löwdin's projections of the states", "program": "our DFT code", "known_error": "In our tests on 61 crystals, our DFT code and VASP agreed within 0.05 eV on a centre and 1 point on a share nine times in ten, but another choice of orbitals often changes a share by 10 to 60% of itself, and typically moves a centre by 0.1 eV, or by 0.3 for an early metal's d and 0.7 for a metal's p."}, "notes": ["Our DFT code projects the states on free atoms' orbitals, made orthogonal by Löwdin's method, and our own script averages over energy, so counts and shares are approximate.", "A shell's centre is the mean energy of the middle 80% of its filled states, over all its element's atoms, and its marks are the means around their 10% and 90% points. Its count includes its share of the bonds, so a formally empty shell has one too.", "What a shell has below the lowest energy that is counted, as in the 2s bands of N, O and F, is left out, so its count can be short.", "Energies are from the valence-band top, and states are counted down to −12 eV. A shell may have gaps between its marks, so its centre is a mean and needn't be a level. Weight in a distant band can pull a mark far out, and the centre too.", "The shares of the highest filled and the lowest empty state are means over any states that are degenerate with them. Those within 0.3 eV can differ, since a flatter band nearby can outweigh that state.", "The rest of the states lies in shells that aren't named, such as most elements' outer s, or in no orbital, as between the atoms. Most metals' empty p shells aren't projected on, so their neighbours' counts and shares take in part of that weight.", "The d shell of Sm is wide enough to take in part of the neighbours' states, so its weight in the filled states can be too high.", "The remaining notes are on the crystal's structure and ground state.", "Sm is calculated as trivalent, with its 4f electrons held in the core, so their moment and levels are left out. Its PAW file is pslibrary's, regenerated with an added f projector that was set by agreement with VASP.", "Sm's empty 4f level may really lie below the conduction band, and narrow the gap.", "The gap in r²SCAN is typically 20 to 30% too narrow, by our tests."], "structure": {"cell": {"a": 12.165, "b": 3.944, "c": 13.036}, "sites": [["Sm", "4c", 0.0456, 0.25, 0.1464], ["Sm", "4c", 0.0732, 0.25, 0.6298], ["Sm", "4c", 0.2154, 0.25, 0.863], ["N", "4c", 0.0396, 0.25, 0.7981], ["S", "4c", 0.0889, 0.25, 0.3959], ["S", "4c", 0.274, 0.25, 0.1935], ["S", "4c", 0.3655, 0.25, 0.4928]], "relaxed_in": "r²SCAN", "starting_structure": "a calculated one from the Materials Project"}, "values": {"filled_shells": {"Sm 5d": {"electrons_per_atom": 1.7, "centre_eV": -2.74, "lower_mark_eV": -9.6, "upper_mark_eV": -0.8}, "N 2p": {"electrons_per_atom": 4.0, "centre_eV": -1.11, "lower_mark_eV": -2.6, "upper_mark_eV": -0.3}, "S 3p": {"electrons_per_atom": 4.8, "centre_eV": -2.16, "lower_mark_eV": -3.4, "upper_mark_eV": -0.7}}, "shares_within_0.3_eV_of_the_valence_band_top_percent": {"S 3p": 46, "N 2p": 42, "Sm 5d": 9, "the rest": 3}, "shares_within_0.3_eV_of_the_conduction_band_bottom_percent": {"Sm 5d": 80, "S 3p": 12, "N 2p": 2, "the rest": 7}, "shares_of_the_highest_filled_state_percent": {"S 3p": 59, "N 2p": 32, "Sm 5d": 7, "the rest": 2}, "shares_of_the_lowest_empty_state_percent": {"Sm 5d": 80, "S 3p": 10, "N 2p": 2, "the rest": 8}}, "ground_state": {"method": "r²SCAN", "program": "our DFT code", "energy_above_hull_meV_per_atom": 0, "magnetic_order_without_4f_moments": "none"}, "run_times": {"this_property": ["Our DFT code, r²SCAN single point with density of states (28 atoms, 63 k-points, 350-point k-mesh for the density of states): 66 s on 16 vCPUs (AMD EPYC)."]}}